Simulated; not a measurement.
{"title": "Electromigration barriers: the Ta adatom on Ta2Si(110)", "crystal": {"formula": "Ta2Si", "structure": "CuAl2 type", "space group": "I4/mcm (140)", "r²SCAN conventional cell's edges in Å, and its angles": [6.166, 6.166, 5.051, 90.0, 90.0, 90.0]}, "face": "An ideal cut, bare and relaxed, with no search for a reconstruction or segregation. It has Si and Ta outermost. Of this plane's 4 ideal cuts it's the lowest in r²SCAN, at the exact composition. Those cuts are all between whole layers. A face with only part of its top layer wasn't among them, and can be lower.", "method": "Plane-wave PAW DFT, in a periodic slab of 60 atoms, 9.1 Å thick, with its lowest layers held, about 15 Å of vacuum and a dipole correction, at the perfect crystal's lattice at 0 K, with no spin–orbit coupling or zero-point energy. The learned potential PET-MAD proposed the starting structures, and gives none of the values. Structures and vibrations are r²SCAN's, without spin, with 0.25 eV of Gaussian smearing and k-points about 0.21 Å⁻¹ apart. Energies are single points on an interpolated mesh that is twice as fine, extrapolated from 0.15 eV of smearing to none, each with a search for lower electronic and magnetic states at 0.31 Å⁻¹. PBEsol and RPBE take those structures, scaled to their own volumes of the crystal. The smooth cutoff's middle is 360 eV in r²SCAN and 360 eV in the others.", "lab_check": "This method missed its lab check. The main method differed from 11 measured barriers of a metal's own adatom, on faces of Al, Cu, Ir, Rh and W, by 22% on average (9 too high), and gave no value for 1 more. Our limit for passing is 20%. Vacancies, formation energies and compounds' faces are unchecked.", "our_tests": "In r²SCAN, on pure metals, larger slabs moved 47 defects' easiest barriers on average by 5% of their mean size (0.29 eV at most, and 8 by over 10%), their formation energies by 10% (0.22 eV, and 22), and 39 activation energies by 4% (0.28 eV, and 7). Denser k-points moved barriers and activation energies by under 1% on average, and δD's prefactor by up to twofold. Compounds' faces weren't tested so. A search can miss a lower form or route. ", "about": "As this defect travels it carries 1 Ta atom with it. A migration barrier is the highest saddle of the lowest route found on which the defect advances without end, over the lowest form that has the same atoms, which needn't lie on that route. How much it carries depends on its number too, so the activation energy adds its formation energy, with atoms taken from or given to the bulk. That is an effective energy at 300 °C, with the chemical potentials that the bulk's single defects set at the exact composition. δD is its number per area in equilibrium, with its vibrations' entropy, times its diffusion coefficient and an atom's volume, on a terrace with no steps or thermal expansion. Neither δD nor the activation energy is given where it forms for under 0.15 eV in this slab, since a face with so cheap a defect wouldn't stay as it was cut. Rates are from classical harmonic transition-state theory, with the forms in equilibrium with each other, and are poor for barriers under about 0.15 eV. All methods use r²SCAN's vibrations of all the free atoms, in which any mode under 0.7 THz counts as that, but for a saddle's unstable one. Diffusion is that of a walk on the listed hops. A hop with no prefactor of its own takes that of r²SCAN's limiting one, and a form with no vibrations of its own takes the entropy of r²SCAN's lowest. The walk's count of parallel paths can be threefold off. The temperatures stand for a working chip, an accelerated test and the hottest step in making its wiring, at zero pressure. The current's force isn't calculated here. Lengths are in Å, volumes in Å³, charges in e and moments in μB. Bader charges are rough, and are left out where the program found their basins unstable. In r²SCAN the Ta adatom on (110) rests at 0 K as Ta on Si's site and Si adatom, which is 0.23 eV lower, and its barrier counts from there.", "search": {"about": "The potential tried the extra atom's hops, alone and in exchange with a neighbour. The defect could have at most two further misplaced atoms or empty sites, within about 5 Å, and no deeper than 1.6 Å. It sought no saddle over 7 eV. r²SCAN screened the likely hops by single points, and refined the lowest routes by climbing-image elastic bands.", "on the potential": {"forms": 5, "elastic bands": 13}, "in r²SCAN": {"single points": 6, "relaxations": 2, "elastic bands": 2}}, "supercell": [[10.0775, 0.0, 0.0], [-5.0135, 8.7418, 0.0], [0.0, 0.0, 24.0]], "top layers of the clean face, in r²SCAN": {"Si": {"mean Bader charge": -0.9}, "Ta": {"mean Bader charge": 0.58}}, "forms, with energies over each method's lowest": [{"form": 1, "energy, eV": {"r²SCAN": 0.0, "PBEsol": 0.0, "RPBE": 0.0}, "in r²SCAN": {"parts": [{"part": "Ta on Si's site", "site's depth under the top": 0.2, "neighbours": {"Ta": "1 at 2.55, 1 at 2.58, 1 at 2.80, 1 at 3.02, 2 at 3.05", "Si": "2 at 2.59, 1 at 2.61"}, "Bader charge": 0.18}, {"part": "Si adatom", "height over the top": 1.29, "straight beneath": "no atom", "neighbours": {"Si": "1 at 2.53", "Ta": "2 at 2.59, 1 at 2.66, 1 at 2.97"}, "Bader charge": -0.55}], "the parts' distances from each other, from an antisite's lattice site": [2.69], "structure": {"elements, in order": "Si8Ta16Si16Ta21", "positions": [[1.899, 3.2782, 6.5], [0.633, 1.0927, 6.5], [-0.6078, 7.6491, 6.5], [-1.8738, 5.4636, 6.5], [6.9377, 3.2782, 6.5], [5.6717, 1.0927, 6.5], [4.4309, 7.6491, 6.5], [3.1649, 5.4636, 6.5], [-0.6204, 3.2782, 7.2539], [4.3864, 0.3779, 8.68], [1.9183, 1.8076, 8.68], [-0.6204, 3.2782, 10.1062], [-3.1272, 7.6491, 7.2539], [1.8796, 4.7488, 8.68], [-0.5885, 6.1785, 8.68], [-3.1272, 7.6491, 10.1062], [4.4183, 3.2782, 7.2539], [9.4251, 0.3779, 8.68], [6.957, 1.8076, 8.68], [4.4183, 3.2782, 10.1062], [1.9116, 7.6491, 7.2539], [6.9184, 4.7488, 8.68], [4.4503, 6.1785, 8.68], [1.9116, 7.6491, 10.1062], [0.6267, 1.0937, 10.8907], [1.8977, 3.2824, 10.8862], [0.6114, 1.1085, 15.3873], [-1.873, 5.4612, 10.8781], [-0.6092, 7.6445, 10.8716], [-0.5911, 7.6359, 15.3602], [-1.879, 5.4925, 15.3737], [5.6744, 1.0942, 10.8738], [6.9369, 3.2761, 10.8812], [6.8863, 3.2842, 15.3444], [5.6734, 1.0538, 15.3613], [3.1679, 5.464, 10.897], [4.4332, 7.6506, 10.8888], [4.4707, 7.6414, 15.4763], [3.2587, 5.4794, 15.3694], [2.6182, 1.169, 16.9291], [3.1526, 1.0943, 11.6051], [0.637, 2.5685, 13.1333], [-1.8511, 3.9863, 13.0952], [3.1225, 1.0864, 14.3165], [-0.7145, 3.2709, 15.6829], [0.6437, 5.4628, 11.6364], [-1.8949, 6.9352, 13.0794], [-4.3506, 8.3738, 13.1211], [0.6604, 5.4639, 14.3791], [-3.0761, 7.6869, 15.7909], [8.187, 1.0922, 11.645], [5.6243, 2.5595, 13.0879], [3.1598, 3.9851, 13.1405], [8.193, 1.0676, 14.396], [4.4094, 3.2128, 15.7406], [5.6903, 5.4664, 11.6427], [3.1659, 6.9429, 13.1218], [0.6821, 8.3536, 13.0681], [5.709, 5.4855, 14.3949], [1.9139, 7.638, 15.6504], [1.833, 3.3682, 15.8235]]}}}, {"form": 2, "energy, eV": {"r²SCAN": 0.23, "PBEsol": 0.22, "RPBE": 0.25}, "in r²SCAN": {"parts": [{"part": "Ta adatom", "height over the top": 1.1, "straight beneath": "Ta, 2.5 down", "neighbours": {"Ta": "1 at 2.54, 2 at 2.76", "Si": "4 at 2.81"}}]}}], "hops, with energies likewise": [{"hop": 1, "from form": 1, "to form": 1, "moves": ["Si goes 4.46 Å"], "saddle, eV": {"r²SCAN": 1.75, "PBEsol": 1.81, "RPBE": 1.53}}, {"hop": 2, "from form": 1, "to form": 2, "moves": ["Si goes 2.71 Å, from off the sites to Si's site", "Ta goes 2.58 Å, from Si's site to off the sites"], "saddle, eV": {"r²SCAN": 2.19, "PBEsol": 2.17, "RPBE": 2.01}, "r²SCAN Vineyard prefactor from form 1, THz": 40.0}], "directions": {"along [001]": {"the hops in one period of r²SCAN's route, each in some orientation and sense": [2, 2, 1], "limiting hop": {"r²SCAN": 2, "PBEsol": 2, "RPBE": 2}, "migration barrier, eV": {"r²SCAN": 2.19, "PBEsol": 2.17, "RPBE": 2.01, "spread": "0.18 eV, or 9% of their mean size"}, "each method's limiting saddle over the plain Ta adatom on (110), eV": {"r²SCAN": 1.95, "PBEsol": 1.96, "RPBE": 1.75}, "activation energy, with its formation, eV": {"r²SCAN": 3.67, "PBEsol": 3.54, "RPBE": 3.41, "spread": "0.26 eV, or 7% of their mean size"}, "rates": {"r²SCAN unstable mode, i THz": 1.9, "r²SCAN Vineyard prefactor from form 1, in the fixed cell, THz": 40.0, "log10 of the passages over one such saddle each way, per second, over the number of defects in the lowest form": {"100 °C": {"r²SCAN": -15.9, "PBEsol": -15.8, "RPBE": -13.5, "spread": 2.4}, "300 °C": {"r²SCAN": -5.6, "PBEsol": -5.5, "RPBE": -4.0, "spread": 1.6}, "400 °C": {"r²SCAN": -2.8, "PBEsol": -2.7}}}, "log10 of the defect's own diffusion coefficient at 300 °C, in cm²/s": {"r²SCAN": -21.4, "PBEsol": -21.3, "RPBE": -19.8}, "log10 of δD, in cm³/s": {"100 °C": {"r²SCAN": -59.1, "PBEsol": -57.3, "RPBE": -55.6, "spread": 3.5}, "300 °C": {"r²SCAN": -41.8, "PBEsol": -40.7, "RPBE": -39.6, "spread": 2.2}, "400 °C": {"r²SCAN": -37.0, "PBEsol": -36.0, "RPBE": -35.1, "spread": 1.9}}, "limiting saddle, in r²SCAN": {"moving atoms": [{"element": "Si", "off the straight line": 0.42, "neighbours": {"Si": "1 at 2.35", "Ta": "1 at 2.56, 1 at 2.77, 1 at 2.84, 1 at 2.93, 1 at 3.16"}, "Bader charge": -0.62}, {"element": "Ta", "off the straight line": 0.64, "neighbours": {"Si": "1 at 2.46, 1 at 2.56", "Ta": "1 at 2.69, 1 at 2.78, 1 at 2.93"}, "Bader charge": 0.33}], "structure": {"elements, in order": "Si8Ta16Si16Ta21", "positions": [[1.899, 3.2782, 6.5], [0.633, 1.0927, 6.5], [-0.6078, 7.6491, 6.5], [-1.8738, 5.4636, 6.5], [6.9377, 3.2782, 6.5], [5.6717, 1.0927, 6.5], [4.4309, 7.6491, 6.5], [3.1649, 5.4636, 6.5], [-0.6204, 3.2782, 7.2539], [4.3864, 0.3779, 8.68], [1.9183, 1.8076, 8.68], [-0.6204, 3.2782, 10.1062], [-3.1272, 7.6491, 7.2539], [1.8796, 4.7488, 8.68], [-0.5885, 6.1785, 8.68], [-3.1272, 7.6491, 10.1062], [4.4183, 3.2782, 7.2539], [9.4251, 0.3779, 8.68], [6.957, 1.8076, 8.68], [4.4183, 3.2782, 10.1062], [1.9116, 7.6491, 7.2539], [6.9184, 4.7488, 8.68], [4.4503, 6.1785, 8.68], [1.9116, 7.6491, 10.1062], [0.6293, 1.1005, 10.8818], [1.903, 3.2855, 10.8798], [0.5192, 1.0359, 15.1553], [-1.8761, 5.4583, 10.8933], [-0.6066, 7.6468, 10.8839], [-0.5926, 7.6338, 15.3884], [-1.8679, 5.4636, 15.4449], [5.6741, 1.0952, 10.8896], [6.9377, 3.2809, 10.8916], [6.9038, 3.2761, 15.4601], [5.6571, 1.0895, 15.4509], [3.1656, 5.4562, 10.8908], [4.4268, 7.6462, 10.8624], [4.4581, 7.6626, 15.4003], [3.3053, 5.536, 15.2778], [2.0721, 1.7638, 16.7652], [3.1472, 1.0898, 11.6018], [0.6155, 2.6169, 13.0842], [-1.8688, 3.991, 13.1238], [3.1767, 1.0443, 14.3274], [-0.5205, 3.231, 15.7003], [0.6459, 5.4693, 11.6503], [-1.8828, 6.9197, 13.1102], [-4.3418, 8.3276, 13.0395], [0.6834, 5.4622, 14.4178], [-3.08, 7.7458, 15.7814], [8.1958, 1.087, 11.6469], [5.6468, 2.5715, 13.1197], [3.1683, 3.9684, 13.1265], [8.1037, 1.0822, 14.3966], [4.2456, 3.2214, 15.6661], [5.6771, 5.4675, 11.6571], [3.1413, 6.9579, 13.0697], [0.675, 8.3736, 13.1091], [5.7507, 5.4746, 14.4336], [1.916, 7.625, 15.6899], [1.7304, 4.3008, 16.7114]]}}}, "across [001]": {"the hops in one period of r²SCAN's route, each in some orientation and sense": [2, 2, 1], "limiting hop": {"r²SCAN": 2, "PBEsol": 2, "RPBE": 2}, "energies and rates": "the same as along [001]", "log10 of the defect's own diffusion coefficient at 300 °C, in cm²/s": {"r²SCAN": -21.0, "PBEsol": -20.8, "RPBE": -19.4}, "log10 of δD, in cm³/s": {"100 °C": {"r²SCAN": -58.6, "PBEsol": -56.9, "RPBE": -55.1, "spread": 3.5}, "300 °C": {"r²SCAN": -41.4, "PBEsol": -40.2, "RPBE": -39.1, "spread": 2.3}, "400 °C": {"r²SCAN": -36.6, "PBEsol": -35.6, "RPBE": -34.6, "spread": 2.0}}}}, "for reference, copper's adatom on (111), calculated alike": {"migration barrier, eV": {"r²SCAN": 0.05, "PBEsol": 0.05, "RPBE": 0.05}, "activation energy, with its formation, eV": {"r²SCAN": 0.94, "PBEsol": 0.99, "RPBE": 0.75}}, "doubts": ["In r²SCAN the Ta vacancy on (110) forms for under 0.15 eV, so in equilibrium this face wouldn't stay as it was cut.", "Some of these results are doubtful; see the notes after them."], "notes_on_the_results": {"doubts": ["In r²SCAN the Si adatom on (110) forms for under 0.15 eV, so in equilibrium this face wouldn't stay as it was cut."]}, "run_times": ["r²SCAN relaxation of the crystal, and its stresses in each functional, in the DFT code (6 atoms): 77 s on 16 vCPUs (AMD EPYC).", "r²SCAN relaxation of the clean face in the DFT code (15 atoms): 16 s on 16 vCPUs (AMD EPYC).", "r²SCAN relaxation (60 atoms): 23 s on 16 vCPUs (AMD EPYC).", "r²SCAN single point, with a search for lower electronic states, in the DFT code, 5 runs (60 to 61 atoms): 857 to 2,285 s each on 16 vCPUs (AMD EPYC, AMD EPYC 9755, Intel Xeon).", "PBEsol single point, with a search for lower electronic states, in the DFT code (60 atoms): 18 s on one H100.", "RPBE single point, with a search for lower electronic states, in the DFT code (60 atoms): 18 s on one H100.", "r²SCAN vibrations in the DFT code (60 atoms): 30 s on one H100.", "search for forms and paths on a learned potential (61 atoms): 316 s on 16 vCPUs (AMD EPYC).", "r²SCAN single points on proposed structures in the DFT code (61 atoms): 21 s on one H100.", "r²SCAN relaxation, 2 runs (61 atoms): 12 to 14 s each on one H100.", "r²SCAN climbing-image elastic band in the DFT code, 2 runs (61 atoms): 40 to 48 s each on one H100.", "PBEsol single point, with a search for lower electronic states, in the DFT code, 4 runs (61 atoms): 134 to 334 s each on 16 vCPUs (AMD EPYC, Intel Xeon 6975P-C, Intel Xeon Platinum 8488C).", "RPBE single point, with a search for lower electronic states, in the DFT code, 4 runs (61 atoms): 177 to 322 s each on 16 vCPUs (AMD EPYC 9755, Intel Xeon, Intel Xeon 6975P-C).", "r²SCAN vibrations, for some of the atoms, in the DFT code, 6 runs (61 atoms): 94 to 108 s each on one H100."]}